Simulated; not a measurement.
{"material": "amorphous SiO₂/largely crystalline HfO₂ with an oxide layer of 75% Ca and 25% Zr", "family": "dipole layers between amorphous silica and largely crystalline hafnia", "design": {"dopant": "Ca", "codopant": "Zr", "share": 25}, "added_cations_1e14_per_cm2": {"Ca": 5.44, "Zr": 1.81}, "method": "Learned potentials made this structure. NEP89 quenched the two films, and PET-MAD relaxed them, and then, with every mass set to 25 u, melted the middle of the stack at 5000 K, held it at 3200 K for 4.5 ps, cooled it to 1400 K in 9 ps and then to 100 K, and relaxed it. r²SCAN at 500 eV (PAW, Γ point, dipole correction) then relaxed it for up to 12 steps, towards 0.12 eV/Å. Atoms tagged 0 stayed where the potentials put them, and those tagged 2 moved as one body. The undoped stacks' and crystalline oxides' values were calculated beforehand in the DFT code, with the same PAW files. A threshold shift is the vacuum step of a blank, which is the same stack with a layer of HfO₂, less this stack's.", "check_against_measurements": "This method missed its check: for six elements, differences between mean shifts were 0.32 V off, where 0.25 was allowed and predicting no change gives 0.44. That supports a large change's direction, and not its size. The other quantities are unchecked. No measured shift was compared for Ca. No measured shift was compared for Zr.", "limits": "There is no silicon channel, gate metal or fixed charge, and the layer was put at the interface by hand. The potentials have no explicit long-range electrostatics. PET-MAD's energies favour large dipoles more than r²SCAN's do, so it probably exaggerates differences between layers. The slab's free faces can set its gap. The melt's height is fixed by an assumed volume for each oxide, which the added thickness mostly repeats.", "note": "This is one small glass. Its step scatters from glass to glass by 0.6 to 1.2 V, depending on the layer, so only the mean of many is a prediction. A state's shares are as the DFT code divides it among the atoms, and another division would give other shares.", "zero_of_the_shifts": "The blank only adds HfO₂ to HfO₂, which should shift nothing, yet its vacuum step lies 0.26 ± 0.05 V from that of the stack with no layer, for an unknown cause. So the zero of these shifts is unsure by about that much, and those from the blank were mostly more negative than the measured ones.", "threshold_shift_of_all_cells_V": {"mean": -0.646, "standard_error": 0.07, "cells": 127, "mean_from_the_stack_with_no_layer": -0.382}, "r2SCAN": {"vacuum_step_hafnia_less_silica_eV": -0.686, "slab_gap_eV": 4.143, "highest_filled_state_shares": {"O": 0.95, "Si": 0.0, "Hf": 0.05, "Ca": 0.0, "Zr": 0.0}, "lowest_empty_state_shares": {"O": 0.52, "Si": 0.04, "Hf": 0.24, "Ca": 0.06, "Zr": 0.14}, "threshold_shift_V": -0.906, "largest_force_left_eV_per_angstrom": 0.06, "dopants": {"Ca": {"effective_coordination_number": 4.74, "oxygen_bond_angstrom": 2.344, "share_of_its_oxygens_on_Si": 0.23, "share_of_its_oxygens_on_Hf": 0.81}, "Zr": {"effective_coordination_number": 5.09, "oxygen_bond_angstrom": 2.052, "share_of_its_oxygens_on_Si": 0.25, "share_of_its_oxygens_on_Hf": 0.62}}, "Si_O_Si_bridges": 44, "oxygens_on_one_Si": 8, "O_O_bonds": 0}, "structure_from_the_learned_potentials": {"cell_angstrom": [10.5, 10.5, 29.0], "elements": "O O O Si O Si O Si O O O Si Si O Si O Si O O Si O O O Si Si O O O Si Si O Si O Si O Si O Si O Si O O Si O Si O O O O Si O O O O O O O O O O Si O Si O Si O O O O O Si O O O O O Hf O Hf Hf Hf Hf O O O O Hf O O Hf O O Hf O O Hf O O Hf O O O Hf O O O O Hf O Hf Hf O O O Hf O Hf O Hf O Hf O O Hf O O O O O O O O O O Hf Hf O Hf O Hf O O Hf O O Ca O O Ca O Ca O O O Ca O Zr Ca O Zr Ca O", "tags": "000101100101110000010110110111000110101010011011010010101100001101010001111121112211212122222212221121112121221222111212111222212112112122122112111111111111111111", "positions_angstrom": [[5.747, 2.725, 7.821], [1.735, 3.892, 5.852], [0.318, 4.396, 7.999], [6.188, 3.145, 9.374], [6.294, 5.914, 7.681], [3.637, 4.493, 10.784], [2.368, 4.363, 9.803], [0.259, 4.372, 6.372], [9.318, 0.576, 5.591], [10.449, 7.142, 12.123], [5.131, 6.697, 5.585], [9.823, 8.516, 11.526], [0.861, 4.831, 9.448], [0.729, 2.287, 12.358], [8.843, 1.992, 6.251], [10.344, 5.91, 5.968], [7.461, 5.685, 8.783], [9.013, 8.357, 6.231], [1.593, 8.544, 7.955], [6.732, 7.895, 10.804], [6.5, 4.325, 5.63], [5.671, 8.814, 9.958], [9.941, 9.634, 12.684], [5.953, 2.95, 6.232], [1.45, 8.015, 9.474], [5.997, 7.564, 12.221], [3.918, 0.04, 8.818], [10.365, 3.986, 10.454], [0.004, 5.923, 13.177], [4.223, 8.934, 9.182], [9.634, 3.344, 5.761], [9.035, 6.769, 6.433], [1.346, 0.962, 8.623], [1.827, 3.409, 12.992], [6.45, 2.883, 13.37], [6.416, 5.857, 6.052], [0.287, 8.842, 10.264], [2.049, 9.017, 6.472], [6.566, 2.122, 10.585], [10.226, 0.905, 8.654], [7.073, 6.491, 10.101], [4.352, 7.884, 7.924], [3.193, 3.701, 6.581], [0.97, 6.456, 9.539], [4.452, 6.965, 12.513], [0.735, 9.336, 5.615], [2.943, 8.375, 10.05], [3.967, 6.002, 11.278], [9.304, 1.963, 7.82], [7.118, 1.978, 12.183], [8.743, 6.346, 8.005], [9.842, 10.011, 7.927], [4.551, 5.984, 13.795], [4.4, 3.028, 5.668], [8.207, 8.5, 11.191], [3.531, 5.275, 7.062], [4.926, 3.97, 9.987], [2.259, 3.098, 14.492], [7.236, 1.981, 5.916], [2.794, 10.474, 6.58], [9.833, 9.723, 6.327], [7.792, 6.409, 5.477], [10.009, 2.578, 11.2], [8.68, 2.596, 12.09], [3.943, 6.858, 6.688], [9.916, 1.292, 10.207], [7.516, 4.09, 9.1], [1.08, 4.826, 12.711], [2.828, 7.73, 5.874], [3.059, 2.506, 7.703], [2.815, 0.906, 7.932], [7.144, 0.476, 12.714], [2.252, 8.084, 19.846], [7.222, 2.91, 17.615], [6.876, 6.735, 15.275], [9.332, 8.099, 15.654], [0.432, 5.684, 23.092], [3.242, 3.572, 12.114], [8.692, 6.155, 15.259], [5.521, 4.034, 18.094], [2.184, 8.348, 21.988], [7.431, 5.684, 23.092], [2.451, 0.48, 13.605], [0.208, 8.728, 17.715], [7.433, 6.937, 21.509], [5.481, 2.859, 19.808], [9.182, 8.348, 21.99], [4.102, 5.376, 18.902], [7.43, 4.213, 21.704], [5.679, 3.097, 21.994], [0.431, 9.463, 21.705], [9.18, 4.536, 23.52], [7.433, 0.432, 23.098], [7.43, 1.686, 21.517], [7.508, 8.688, 17.849], [0.432, 0.431, 23.099], [5.686, 9.785, 23.52], [2.182, 4.534, 23.522], [1.031, 7.658, 16.108], [2.152, 2.924, 19.928], [7.434, 9.465, 21.701], [5.769, 7.977, 19.918], [7.585, 7.235, 19.28], [5.317, 8.755, 15.004], [5.677, 1.729, 23.471], [8.855, 4.455, 16.205], [2.18, 6.977, 23.46], [9.045, 9.796, 16.935], [5.682, 6.98, 23.462], [3.93, 5.684, 23.09], [4.928, 6.733, 15.694], [3.928, 4.211, 21.702], [9.18, 9.783, 23.523], [9.183, 1.727, 23.471], [0.399, 7.424, 19.243], [9.132, 2.936, 19.864], [5.593, 9.72, 16.959], [2.179, 1.724, 23.473], [0.382, 1.76, 19.285], [5.679, 4.539, 23.516], [3.772, 1.58, 19.326], [3.819, 2.776, 17.693], [4.002, 0.124, 16.077], [2.18, 3.094, 21.997], [0.431, 6.936, 21.507], [3.932, 6.937, 21.507], [2.184, 9.782, 23.518], [9.185, 8.301, 19.933], [9.184, 6.978, 23.464], [0.25, 3.184, 17.873], [1.309, 9.457, 15.17], [0.431, 1.684, 21.515], [9.407, 0.578, 18.444], [1.438, 6.463, 17.731], [9.18, 3.096, 21.996], [4.019, 7.252, 19.306], [3.929, 1.685, 21.515], [5.684, 8.348, 21.988], [4.998, 4.787, 16.242], [3.934, 0.432, 23.098], [3.936, 9.464, 21.704], [7.002, 5.416, 18.549], [8.852, 4.14, 18.212], [0.432, 4.211, 21.705], [3.546, 8.244, 12.809], [2.174, 4.382, 18.168], [5.225, 0.274, 18.65], [9.83, 0.788, 15.406], [2.324, 1.528, 16.344], [9.444, 5.991, 18.857], [7.308, 1.283, 19.318], [4.77, 7.849, 17.493], [2.966, 7.553, 15.528], [0.415, 6.311, 14.72], [7.902, 2.262, 15.366], [8.959, 5.497, 13.407], [0.502, 0.318, 13.845], [4.594, 3.74, 14.179], [2.03, 0.782, 18.55], [3.355, 9.38, 14.497], [7.241, 9.172, 13.866], [7.262, 0.078, 16.105]]}, "structure_after_r2SCAN": {"cell_angstrom": [10.5, 10.5, 29.0], "elements": "O O O Si O Si O Si O O O Si Si O Si O Si O O Si O O O Si Si O O O Si Si O Si O Si O Si O Si O Si O O Si O Si O O O O Si O O O O O O O O O O Si O Si O Si O O O O O Si O O O O O Hf O Hf Hf Hf Hf O O O O Hf O O Hf O O Hf O O Hf O O Hf O O O Hf O O O O Hf O Hf Hf O O O Hf O Hf O Hf O Hf O O Hf O O O O O O O O O O Hf Hf O Hf O Hf O O Hf O O Ca O O Ca O Ca O O O Ca O Zr Ca O Zr Ca O", "tags": "000101100101110000010110110111000110101010011011010010101100001101010001111121112211212122222212221121112121221222111212111222212112112122122112111111111111111111", "positions_angstrom": [[5.747, 2.725, 7.821], [1.735, 3.892, 5.852], [0.318, 4.396, 7.999], [6.162, 3.181, 9.357], [6.294, 5.914, 7.681], [3.617, 4.57, 10.715], [2.333, 4.396, 9.758], [0.259, 4.372, 6.372], [9.318, 0.576, 5.591], [10.472, 7.299, 12.079], [5.131, 6.697, 5.585], [9.798, 8.63, 11.455], [0.828, 4.88, 9.439], [0.673, 2.446, 12.307], [8.843, 1.992, 6.251], [10.344, 5.91, 5.968], [7.461, 5.685, 8.783], [9.013, 8.357, 6.231], [1.593, 8.544, 7.955], [6.724, 7.922, 10.757], [6.5, 4.325, 5.63], [5.683, 8.841, 9.898], [9.874, 9.789, 12.563], [5.953, 2.95, 6.232], [1.441, 8.049, 9.475], [5.959, 7.613, 12.152], [3.918, 0.04, 8.818], [10.286, 4.078, 10.426], [-0.016, 6.035, 13.072], [4.219, 8.944, 9.168], [9.634, 3.344, 5.761], [9.035, 6.769, 6.433], [1.346, 0.962, 8.623], [1.802, 3.549, 12.909], [6.39, 2.907, 13.309], [6.416, 5.857, 6.052], [0.278, 8.93, 10.2], [2.049, 9.017, 6.472], [6.499, 2.143, 10.546], [10.226, 0.905, 8.654], [7.063, 6.498, 10.089], [4.352, 7.884, 7.924], [3.193, 3.701, 6.581], [0.928, 6.501, 9.536], [4.388, 7.068, 12.398], [0.735, 9.336, 5.615], [2.935, 8.397, 10.034], [3.93, 6.095, 11.155], [9.304, 1.963, 7.82], [7.055, 2.001, 12.127], [8.743, 6.346, 8.005], [9.842, 10.011, 7.927], [4.429, 6.093, 13.68], [4.4, 3.028, 5.668], [8.198, 8.54, 11.1], [3.531, 5.275, 7.062], [4.906, 4.038, 9.926], [2.205, 3.279, 14.421], [7.236, 1.981, 5.916], [2.794, 10.474, 6.58], [9.833, 9.723, 6.327], [7.792, 6.409, 5.477], [9.946, 2.664, 11.155], [8.618, 2.629, 12.041], [3.943, 6.858, 6.688], [9.92, 1.349, 10.193], [7.516, 4.09, 9.1], [1.098, 4.981, 12.592], [2.828, 7.73, 5.874], [3.059, 2.506, 7.703], [2.815, 0.906, 7.932], [7.08, 0.488, 12.584], [2.117, 8.343, 19.649], [7.11, 3.134, 17.444], [6.781, 6.908, 15.034], [9.225, 8.28, 15.444], [0.292, 5.947, 22.886], [3.231, 3.656, 12.051], [8.593, 6.327, 15.052], [5.411, 4.26, 17.932], [2.043, 8.611, 21.781], [7.291, 5.947, 22.886], [2.38, 0.665, 13.44], [0.101, 8.948, 17.505], [7.292, 7.2, 21.302], [5.35, 3.087, 19.62], [9.041, 8.61, 21.784], [3.981, 5.601, 18.714], [7.289, 4.476, 21.498], [5.538, 3.36, 21.788], [0.29, 9.726, 21.498], [9.04, 4.799, 23.313], [7.292, 0.695, 22.892], [7.289, 1.949, 21.31], [7.38, 8.894, 17.642], [0.291, 0.694, 22.892], [5.546, 10.048, 23.313], [2.041, 4.797, 23.315], [0.942, 7.846, 15.935], [2.018, 3.182, 19.709], [7.294, 9.728, 21.494], [5.625, 8.216, 19.712], [7.447, 7.464, 19.102], [5.232, 8.935, 14.861], [5.536, 1.992, 23.264], [8.733, 4.654, 16.022], [2.039, 7.24, 23.253], [8.941, 10.002, 16.768], [5.541, 7.242, 23.255], [3.79, 5.947, 22.884], [4.832, 6.931, 15.541], [3.788, 4.474, 21.495], [9.039, 10.046, 23.316], [9.042, 1.99, 23.264], [0.267, 7.672, 19.058], [9.005, 3.181, 19.663], [5.486, 9.93, 16.796], [2.038, 1.987, 23.266], [0.26, 2.012, 19.097], [5.538, 4.802, 23.31], [3.648, 1.815, 19.145], [3.712, 2.981, 17.491], [3.883, 0.294, 15.896], [2.039, 3.357, 21.79], [0.291, 7.199, 21.3], [3.791, 7.2, 21.3], [2.043, 10.045, 23.311], [9.044, 8.552, 19.723], [9.043, 7.24, 23.258], [0.123, 3.413, 17.671], [1.226, 9.638, 14.993], [0.291, 1.947, 21.308], [9.292, 0.801, 18.256], [1.346, 6.694, 17.577], [9.039, 3.359, 21.789], [3.871, 7.474, 19.121], [3.788, 1.948, 21.308], [5.544, 8.611, 21.781], [4.909, 4.996, 16.088], [3.793, 0.694, 22.891], [3.796, 9.727, 21.497], [6.887, 5.636, 18.374], [8.731, 4.385, 18.03], [0.291, 4.474, 21.498], [3.514, 8.376, 12.661], [2.074, 4.599, 17.904], [5.097, 0.508, 18.464], [9.76, 0.968, 15.268], [2.209, 1.684, 16.196], [9.314, 6.244, 18.645], [7.189, 1.514, 19.13], [4.655, 8.057, 17.315], [2.869, 7.73, 15.349], [0.343, 6.421, 14.62], [7.852, 2.452, 15.251], [8.936, 5.598, 13.228], [0.426, 0.495, 13.702], [4.555, 3.855, 14.123], [1.903, 1.005, 18.386], [3.274, 9.559, 14.32], [7.195, 9.251, 13.823], [7.156, 0.29, 15.932]]}, "run_times": ["melt and quench of 2 cells with the learned potential PET-MAD, 64 runs (162 atoms): 1,955 to 5,903 s each on 4 vCPUs (AMD EPYC, Intel Xeon).", "r²SCAN relaxation, 127 runs (162 atoms): 81 to 926 s each on 16 vCPUs (AMD EPYC, Intel Xeon).", "HSE06 single point, 4 runs (162 atoms): 489 to 983 s each on 16 vCPUs (AMD EPYC, Intel Xeon)."]}